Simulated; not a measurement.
{"formula": "Nb2Cr", "space_group": "I4/mmm", "property": "Bader charges", "method": {"name": "r²SCAN, with Bader's analysis of the density", "program": "our DFT code", "known_error": "In our tests on over 100 crystals, our DFT code's and VASP's mean charges of an element differed by 0.01 e in the median, and by about 0.3 e at most, in perchlorates, where our DFT code's match a calculation with all the electrons."}, "notes": ["A Bader charge is not an oxidation state: in a salt it's usually smaller, and in an alloy it also counts how the atoms share the space.", "Our own script averages the atoms' charges, and gives any maximum of the density on a bond between two like atoms of a non-metal or metalloid to those atoms.", "Electrons between the atoms, as in an electride, count as an atom's unless the density has a maximum there.", "The remaining notes are on the crystal's structure and ground state.", "r²SCAN puts the magnetic metals Cr, Fe and Co too low in energy beside many of their compounds, so one that has been made can seem unstable, most of all where that element is among its competing phases."], "caution": "The crystal's structure or ground state is in some doubt; see the notes after the results.", "structure": {"cell": {"a": 3.13, "c": 9.735}, "sites": [["Nb", "4e", 0, 0, 0.3443], ["Cr", "2a", 0, 0, 0]], "relaxed_in": "r²SCAN", "starting_structure": "a guess, made by putting other elements into a known structure and scaling its cell"}, "values": {"mean_charges_e": {"Nb": 0.17, "Cr": -0.35}, "mean_basin_volumes_Å3": {"Nb": 16.8, "Cr": 14.1}}, "ground_state": {"method": "r²SCAN", "program": "our DFT code", "energy_above_hull_meV_per_atom": 141, "magnetic_order": "ferromagnetic"}, "notes_on_the_results": {"notes": ["The remaining notes are on the crystal's structure and ground state.", "DFT often gives a metal weak moments that the real one lacks, so this one's may not be real."]}, "run_times": {"this_property": ["Our DFT code, r²SCAN single point with Bader charges (3 atoms, 4,608 k-points, spin-polarised): 57 s on 4 vCPUs (AMD EPYC)."]}}